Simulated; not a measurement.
{"material": "amorphous LaAlO₃", "defect": "Te in place of Al", "method": "These results are calculated by density functional theory, in the hybrid HSE06 unless a key names another functional. The film is modelled by 6 periodic cells, with no surface, which were chosen from 8 for a low energy and a wide gap. First the learned potential PET-MAD-S 1.6 quenched them from the melt at about 60 K/ps, with springs to keep hot anions from pairing. r²SCAN then aged each by keeping whichever of over 100 local disturbances lowered it, and r²SCAN+rVV10 relaxed it to zero stress. Plain r²SCAN then relaxed its atoms once more. Each site is a random Al atom of a cell. The film only relaxes about the defect, and isn't melted or annealed with it, so an impurity that was there during growth may be bonded otherwise. Our plane-wave PAW DFT code relaxed each charge at fixed volume and spin, first in r²SCAN (500 eV) from distorted starts and from the neighbouring charges' structures, and then in HSE06 (450 eV) from the best of those, at the k-point (¼, ¼, ¼), with Γ too for the band edges. Spin–orbit coupling and zero-point motion are left out. Charged cells have Kumagai and Oba's correction, and vertical levels that of Gake et al., both in our own code, with the film's dielectric constants from perturbation theory in r²SCAN, at Γ in one to three of its cells.", "known_error": "In our tests, mostly on vacancies, H and main-group guests in oxides and nitrides, a site's thermodynamic level in HSE06 moved by 0.05 eV in VASP at the same structures (root mean square), by 0.2 in a cell four times as large, and by 0.2 with 60% more starts, which moved a mean of six sites by 0.1. Most hardly moved, and a few by 1 eV or more. Those starts moved HSE06's vertical levels by 0.4 eV, and formation energies in both HSE06 and r²SCAN by 0.2, apart from two sites in Si₃N₄. Where we compared them, HSE06's gaps of such cells lay from about 1.5 eV under measured ones (SiO₂ and AlN) to about 1 over (Nb₂O₅), so whether a level near an edge is in a real film's gap isn't settled.", "check_against_measurements": "In HSE06, eleven vertical levels in amorphous oxides were 0.9 eV from measured absorption, photoemission and detrapping energies (root mean square), which misses our bar of 0.6, though an absorption also has the attraction that these leave out. The error in a change was 1.2 eV, against 2.1 for predicting none. HSE06's thermodynamic levels in two silicate glasses failed against redox potentials in melts: under 80% of pairs were in order, and changes were worse than predicting none. A melt compensates each charge and these cells don't, and the errors follow the defect's charge, by about 1 eV for each unit.", "definitions": "A level is the Fermi level at which two relaxed charges are equal in energy, whatever barrier lies between them. A vertical level keeps the atoms of its first charge, and has no attraction between electron and hole. Each method's edges are its own highest filled and lowest empty levels of the same cell with nothing added. They can be tail states, and they and the film's own traps can lie on the miscoordinated atoms that a fast quench leaves. U is the level at which a charge gains an electron less that at which it loses one. It is given only at sites where every carrier is on or beside the defect, and the spin on the Te changes in both steps with no bond between anions made or broken, so its mean needn't be the difference of the mean levels. A carrier counts as spread if under about half of it lies in a sphere of 15 atoms' volume. So small a cell can't hold a shallow, hydrogen-like state. A state with no unpaired electron is spin-restricted. Each method has its own state of each charge, which is the lowest that it found, except that one with a spread carrier has to be 0.7 eV lower to count, and one with a carrier trapped elsewhere 0.5 eV. Charges that weren't tried can be lower, as the film itself can trap further carriers. A bond is any contact within 0.45 Å of the covalent radii's sum that no third atom bridges at over 80°. Formation energies have the Fermi level at the method's own valence edge, and exchange atoms with trigonal Te and fcc Al. They leave out what the glass itself gained, where undoing the defect shows a gain. If the Te held all the change, its formal valence would be the charge plus 3. An atom's spin or share is that in its Voronoi cell.", "charges_tried": ["+3", "+2", "+1", "0"], "site": "3 of 6", "place_angstrom": [6.61, 5.69, 11.42], "bonds_of_the_Al_that_was_there_in_r2scan": "O at 1.76, O at 1.76, O at 1.77, O at 1.77 Å", "the_host_cells_atoms_by_number_of_bonds_in_r2scan": {"Al": {"4": 19, "5": 2}, "La": {"6": 5, "7": 14, "8": 1, "9": 1}, "O": {"3": 23, "4": 38, "5": 2}}, "structure_before_relaxing_made_from_the_r2scan_host": {"lattice_angstrom": [[11.332, 0.289, -0.009], [0.288, 11.696, -0.043], [-0.014, -0.048, 11.391]], "positions_angstrom": {"Al1": [4.22, 6.89, 7.41], "Al2": [6.36, 9.76, 7.39], "Al3": [9.14, 10.61, 2.64], "Al4": [6.02, 2.15, 4.17], "Al5": [5.39, 3.03, 1.18], "Al6": [9.27, 9.07, 5.25], "Al7": [6.73, 0.78, 8.24], "Al8": [10.69, 9.24, 0.41], "Al9": [2.46, 10.74, 2.76], "Al10": [7.41, 11.11, 5.25], "Al11": [1.83, 2.21, 9.28], "Al12": [9.64, 5.77, 4.71], "Al13": [2.27, 3.76, 0.57], "Al14": [2.52, 9.67, 0.08], "Al15": [8.37, 2.14, 6.21], "Al16": [7.69, 10.4, 10.29], "Al17": [0.33, 8.42, 3.4], "Al18": [1.83, 5.72, 2.81], "Al19": [10.42, 1.6, 8.35], "Al20": [4.08, 7.48, 1.73], "La21": [7.16, 7.53, 2.71], "La22": [0.74, 7.24, 6.71], "La23": [10.28, 5.28, 1.05], "La24": [4.07, 8.84, 4.82], "La25": [1.41, 10.44, 8.62], "La26": [11.18, 1.09, 0.65], "La27": [5.16, 8.24, 10.09], "La28": [1.58, 6.44, 10.12], "La29": [5.7, 11.02, 2.06], "La30": [7.32, 6.85, 6.57], "La31": [8.86, 7.44, 9.9], "La32": [4.57, 4.0, 8.62], "La33": [3.71, 0.55, 6.22], "La34": [1.33, 3.65, 6.16], "La35": [4.19, 0.34, 10.24], "La36": [10.05, 4.83, 7.87], "La37": [11.36, 0.13, 5.2], "La38": [4.44, 5.01, 4.81], "La39": [2.5, 2.06, 3.14], "La40": [8.19, 2.7, 10.36], "La41": [8.75, 2.63, 3.09], "O42": [0.9, 5.41, 8.15], "O43": [11.14, 5.66, 5.6], "O44": [5.4, 5.62, 7.05], "O45": [6.68, 6.4, 9.81], "O46": [0.99, 8.23, 8.74], "O47": [1.59, 5.32, 1.06], "O48": [2.4, 3.65, 10.2], "O49": [7.17, 2.9, 5.22], "O50": [5.68, 11.31, 8.11], "O51": [2.44, 10.52, 6.48], "O52": [1.12, 2.66, 1.25], "O53": [5.78, 10.42, 5.69], "O54": [2.11, 4.34, 3.9], "O55": [7.66, 9.73, 2.36], "O56": [4.38, 2.38, 4.61], "O57": [1.89, 9.23, 3.41], "O58": [7.91, 9.44, 6.34], "O59": [3.21, 10.84, 1.17], "O60": [9.77, 1.91, 5.15], "O61": [5.22, 8.37, 7.45], "O62": [3.37, 9.92, 9.95], "O63": [4.96, 8.77, 2.56], "O64": [3.75, 3.53, 1.46], "O65": [8.91, 7.47, 4.58], "O66": [0.89, 0.22, 2.89], "O67": [9.0, 2.55, 7.82], "O68": [10.5, 9.46, 2.22], "O69": [1.67, 1.52, 5.32], "O70": [3.71, 6.55, 9.04], "O71": [6.22, 3.98, 11.37], "O72": [3.38, 6.54, 3.02], "O73": [3.4, 4.09, 6.66], "O74": [10.83, 7.5, 11.33], "O75": [9.23, 0.47, 2.06], "O76": [9.17, 9.74, -0.37], "O77": [10.13, 1.41, 10.04], "O78": [1.7, 0.75, 10.23], "O79": [11.07, 11.86, 7.42], "O80": [11.04, 9.12, 5.07], "O81": [8.59, 5.1, 5.97], "O82": [5.89, 6.99, 4.61], "O83": [8.08, 6.33, 0.85], "O84": [9.42, 4.93, 10.08], "O85": [7.49, 0.6, 6.64], "O86": [9.46, 3.07, 0.93], "O87": [0.76, 9.86, 11.37], "O88": [0.43, 2.48, 8.23], "O89": [7.25, 9.23, 8.97], "O90": [6.58, 0.5, 3.95], "O91": [6.18, 2.37, 8.69], "O92": [3.1, 7.04, 6.08], "O93": [3.8, 11.29, 3.76], "O94": [7.56, 0.32, 9.71], "O95": [3.06, 8.03, 0.41], "O96": [5.42, 6.73, 0.87], "O97": [9.02, 10.65, 4.44], "O98": [5.25, 1.35, 0.69], "O99": [0.45, 6.73, 3.13], "O100": [9.46, 4.92, 3.2], "O101": [3.29, 1.79, 8.36], "O102": [9.52, 7.13, 7.76], "O103": [6.15, 10.3, -0.23], "O104": [6.32, 3.06, 2.68], "Te105": [6.61, 5.69, 11.42]}}, "gap_in_hse06_ev": 5.32, "gap_in_r2scan_ev": 4.25, "levels": [{"charges": "+3/+2", "above_valence_edge_in_hse06_ev": 1.68, "below_conduction_edge_in_hse06_ev": 3.64, "above_valence_edge_in_r2scan_ev": 0.62}, {"charges": "+2/+1", "above_valence_edge_in_hse06_ev": 0.67, "below_conduction_edge_in_hse06_ev": 4.66, "above_valence_edge_in_r2scan_ev": 0.02}, {"charges": "+1/0", "above_valence_edge_in_hse06_ev": 3.64, "below_conduction_edge_in_hse06_ev": 1.68, "above_valence_edge_in_r2scan_ev": 2.96}, {"charges": "+3/+1", "above_valence_edge_in_hse06_ev": 1.17, "below_conduction_edge_in_hse06_ev": 4.15, "above_valence_edge_in_r2scan_ev": 0.32}], "vertical_levels": [{"from_charge": "+3", "to_charge": "+2", "above_valence_edge_in_hse06_ev": 3.77, "below_conduction_edge_in_hse06_ev": 1.55}, {"from_charge": "+2", "to_charge": "+3", "above_valence_edge_in_hse06_ev": -0.42, "below_conduction_edge_in_hse06_ev": 5.74, "notes_on_hse06": ["Here it lies within the valence band."]}, {"from_charge": "+2", "to_charge": "+1", "above_valence_edge_in_hse06_ev": 2.43, "below_conduction_edge_in_hse06_ev": 2.89}, {"from_charge": "+1", "to_charge": "0", "above_valence_edge_in_hse06_ev": 5.46, "below_conduction_edge_in_hse06_ev": -0.14, "notes_on_hse06": ["Here it lies within the conduction band."]}, {"from_charge": "0", "to_charge": "+1", "above_valence_edge_in_hse06_ev": 1.07, "below_conduction_edge_in_hse06_ev": 4.25}], "u_by_charge_in_hse06_ev": {"+2": -1.01, "+1": 2.97}, "states_in_hse06": [{"charge": "+3", "unpaired_electrons": 0, "lowest_of_the_charges_tried_at_fermi_levels": "below 1.17 eV", "formation_energy_in_r2scan_ev": 2.82, "correction_included_in_hse06_ev": 1.57, "bonds_of_the_added_Te": "O at 1.83, O at 1.83, O at 1.86, O at 1.89, O at 1.97 Å", "unpaired_electrons_tried_in_either_method": [0], "starts": {"HSE06": 1, "r²SCAN": 20}, "largest_force_ev_per_angstrom": 0.03, "relaxed_positions_of_atoms_that_moved_over_0.15_angstrom": {"Al3": [9.21, 10.6, 2.79], "Al6": [9.38, 8.93, 5.49], "Al11": [1.67, 2.26, 9.25], "Al12": [9.62, 5.75, 4.92], "Al18": [1.99, 5.72, 2.76], "Al19": [10.29, 1.56, 8.45], "Al20": [4.25, 7.47, 1.63], "La21": [7.21, 7.63, 2.87], "La23": [10.49, 5.12, 1.4], "La27": [5.16, 8.42, 9.99], "La28": [1.56, 6.54, 10.29], "La30": [7.18, 6.97, 6.55], "La31": [9.68, 8.1, 9.26], "La32": [4.35, 3.95, 8.54], "La34": [1.16, 3.48, 6.08], "La36": [9.71, 4.67, 8.11], "La40": [7.94, 2.24, 10.71], "La41": [8.72, 2.54, 3.21], "O42": [-0.12, 5.85, 8.82], "O43": [11.08, 5.58, 5.9], "O45": [6.98, 6.74, 9.7], "O46": [0.68, 8.39, 8.77], "O48": [2.25, 3.72, 10.12], "O52": [0.95, 2.8, 1.31], "O53": [5.63, 10.49, 5.68], "O56": [4.35, 2.45, 4.79], "O57": [1.99, 9.2, 3.29], "O58": [7.69, 9.41, 6.15], "O64": [3.67, 3.11, 1.21], "O67": [8.83, 2.42, 7.89], "O70": [3.58, 6.63, 9.02], "O71": [6.05, 4.11, 11.37], "O72": [3.59, 6.43, 2.85], "O73": [3.01, 4.41, 6.78], "O80": [11.17, 9.04, 5.02], "O81": [8.55, 5.2, 6.24], "O83": [8.21, 6.17, 1.16], "O84": [8.42, 4.68, 10.27], "O86": [9.4, 3.1, 1.09], "O88": [0.21, 2.6, 8.28], "O89": [7.32, 9.28, 8.85], "O91": [5.9, 2.21, 8.88], "O94": [7.6, 0.22, 9.59], "O95": [3.21, 8.08, 0.35], "O96": [5.69, 6.8, 0.64], "O97": [9.13, 10.59, 4.59], "O98": [5.78, 1.42, 0.53], "O100": [9.65, 4.78, 3.47], "O101": [3.08, 1.86, 8.24], "O102": [9.72, 8.03, 7.02], "O104": [6.19, 3.1, 2.76], "Te105": [7.08, 5.66, 11.18]}}, {"charge": "+2", "unpaired_electrons": 1, "carriers": "on or beside the defect", "formation_energy_in_r2scan_ev": 3.44, "correction_included_in_hse06_ev": 0.77, "bonds_of_the_added_Te": "O at 1.86, O at 1.92, O at 1.96, O at 2.04, O at 2.18, La at 3.86 Å", "atoms_with_most_spin": [{"atom": "Te105", "spin": 0.3}, {"atom": "O45", "spin": 0.2, "from_the_added_atom_angstrom": 2.0, "bonds": "Te at 1.96, La at 2.69, La at 2.74, La at 2.99 Å"}, {"atom": "O71", "spin": 0.17, "from_the_added_atom_angstrom": 2.0, "bonds": "Al at 1.78, Te at 2.04, La at 2.66, La at 3.18 Å"}, {"atom": "O96", "spin": 0.15, "from_the_added_atom_angstrom": 2.2, "bonds": "Al at 1.82, Te at 2.18, La at 2.64, La at 2.66 Å"}], "unpaired_electrons_tried_in_either_method": [1], "starts": {"HSE06": 2, "r²SCAN": 21}, "largest_force_ev_per_angstrom": 0.032, "relaxed_positions_of_atoms_that_moved_over_0.15_angstrom": {"Al1": [3.74, 6.6, 7.4], "Al2": [6.18, 9.78, 7.36], "Al4": [5.81, 2.06, 4.34], "Al6": [9.29, 8.96, 5.5], "Al10": [7.26, 11.02, 5.24], "Al11": [1.53, 2.34, 9.12], "Al12": [9.47, 5.77, 4.97], "Al13": [2.52, 3.71, 0.37], "Al15": [8.24, 1.98, 6.13], "Al18": [1.99, 5.68, 2.84], "Al19": [10.16, 1.48, 8.44], "Al20": [4.26, 7.4, 1.59], "La22": [0.66, 7.19, 6.58], "La23": [10.5, 5.48, 1.37], "La26": [11.63, 1.18, 0.64], "La30": [7.02, 6.97, 6.6], "La31": [9.55, 7.93, 9.32], "La32": [4.3, 4.0, 8.82], "La33": [3.58, 0.5, 6.43], "La36": [9.46, 4.53, 8.17], "La38": [4.59, 5.01, 4.64], "La39": [2.64, 2.02, 3.4], "La40": [8.19, 1.88, 11.22], "La41": [8.97, 2.67, 3.2], "O42": [-0.55, 5.68, 9.2], "O43": [10.95, 5.48, 5.91], "O44": [5.01, 5.4, 6.94], "O45": [7.28, 6.5, 9.54], "O46": [0.76, 8.14, 8.71], "O47": [1.67, 5.03, 1.19], "O48": [1.93, 3.76, 10.11], "O49": [7.22, 2.87, 4.96], "O50": [5.55, 11.28, 8.21], "O51": [2.23, 10.53, 6.53], "O52": [2.14, 2.23, 1.16], "O53": [5.52, 10.49, 5.74], "O54": [2.25, 4.38, 4.05], "O56": [4.38, 2.38, 5.3], "O58": [7.6, 9.43, 6.17], "O64": [4.25, 3.79, 0.12], "O67": [8.68, 2.27, 7.82], "O70": [3.85, 6.53, 9.2], "O71": [6.92, 3.85, 12.48], "O72": [3.6, 6.36, 2.82], "O73": [2.23, 5.45, 7.57], "O74": [10.96, 7.61, 11.44], "O75": [8.98, 0.54, 1.93], "O77": [10.15, 1.35, 10.18], "O78": [1.78, 0.81, 9.93], "O79": [10.98, 11.78, 7.53], "O81": [8.36, 5.19, 6.24], "O83": [8.33, 6.33, 0.78], "O84": [8.34, 4.15, 10.31], "O85": [7.19, 0.6, 6.59], "O86": [10.22, 3.12, 1.26], "O88": [0.02, 2.57, 8.21], "O90": [6.42, 0.45, 3.96], "O91": [5.65, 2.14, 8.94], "O92": [3.04, 7.21, 5.89], "O96": [5.72, 6.8, 0.68], "O98": [5.68, 1.36, 0.69], "O100": [9.47, 4.98, 3.4], "O101": [2.82, 2.43, 7.92], "O102": [9.66, 8.06, 7.04], "O104": [5.09, 2.95, 2.94], "Te105": [7.09, 5.36, 11.12]}}, {"charge": "+1", "unpaired_electrons": 0, "carriers": "on or beside the defect", "lowest_of_the_charges_tried_at_fermi_levels": "above 1.17 eV and below 3.64 eV", "formation_energy_in_r2scan_ev": 3.46, "correction_included_in_hse06_ev": 0.3, "bonds_of_the_added_Te": "O at 1.87, O at 1.89, O at 2.10, O at 2.12 Å", "unpaired_electrons_tried_in_either_method": [0, 2], "starts": {"HSE06": 2, "r²SCAN": 38}, "largest_force_ev_per_angstrom": 0.032, "relaxed_positions_of_atoms_that_moved_over_0.15_angstrom": {"Al4": [5.88, 2.12, 4.31], "Al6": [9.33, 8.97, 5.44], "Al11": [1.64, 2.25, 9.17], "Al12": [9.53, 5.82, 4.84], "Al13": [2.57, 3.73, 0.29], "Al15": [8.35, 2.02, 6.11], "Al19": [10.25, 1.49, 8.43], "La23": [10.44, 5.42, 1.31], "La26": [11.65, 1.17, 0.66], "La30": [7.2, 6.97, 6.56], "La31": [9.62, 8.0, 9.23], "La32": [4.33, 3.95, 8.64], "La33": [3.68, 0.48, 6.36], "La34": [1.12, 3.52, 6.12], "La35": [4.25, 0.48, 10.24], "La36": [9.57, 4.62, 8.15], "La38": [4.3, 5.08, 4.95], "La39": [2.74, 2.03, 3.33], "La40": [8.23, 1.79, 11.2], "La41": [8.97, 2.65, 3.15], "O42": [-0.13, 5.8, 8.7], "O45": [7.98, 6.24, 9.15], "O46": [0.79, 8.27, 8.75], "O47": [1.7, 5.1, 1.05], "O48": [2.02, 3.78, 10.0], "O49": [7.31, 2.88, 4.95], "O52": [2.13, 2.31, 1.14], "O53": [5.6, 10.45, 5.74], "O56": [4.47, 2.43, 5.29], "O58": [7.71, 9.49, 6.22], "O64": [4.3, 3.76, 0.08], "O67": [8.82, 2.34, 7.78], "O71": [7.05, 3.71, 12.32], "O72": [3.49, 6.46, 2.9], "O73": [2.88, 4.57, 6.87], "O75": [8.94, 0.49, 1.89], "O77": [10.19, 1.32, 10.15], "O80": [11.12, 9.06, 4.94], "O81": [8.52, 5.19, 6.15], "O83": [8.28, 6.32, 0.65], "O84": [8.78, 4.09, 10.41], "O85": [7.3, 0.63, 6.56], "O86": [10.3, 3.08, 1.32], "O88": [0.17, 2.51, 8.2], "O91": [5.89, 2.23, 8.93], "O94": [7.65, 0.19, 9.58], "O96": [5.56, 7.06, 0.73], "O98": [5.67, 1.32, 0.61], "O99": [0.53, 6.7, 2.94], "O101": [3.1, 1.92, 8.24], "O102": [9.73, 8.08, 6.97], "O104": [5.16, 2.89, 2.86], "Te105": [7.32, 5.2, 10.85]}}, {"charge": "0", "unpaired_electrons": 1, "carriers": "on or beside the defect", "lowest_of_the_charges_tried_at_fermi_levels": "above 3.64 eV", "formation_energy_in_r2scan_ev": 6.42, "bonds_of_the_added_Te": "O at 1.92, O at 1.96, O at 2.06 Å", "atoms_with_most_spin": [{"atom": "Te105", "spin": 0.5}, {"atom": "O45", "spin": 0.15, "from_the_added_atom_angstrom": 2.1, "bonds": "Te at 2.06, La at 2.42, La at 2.47, La at 2.52 Å"}, {"atom": "O83", "spin": 0.12, "from_the_added_atom_angstrom": 1.9, "bonds": "Te at 1.92, La at 2.40, La at 2.42 Å"}], "unpaired_electrons_tried_in_either_method": [1], "starts": {"HSE06": 2, "r²SCAN": 42}, "largest_force_ev_per_angstrom": 0.042, "relaxed_positions_of_atoms_that_moved_over_0.15_angstrom": {"Al4": [5.97, 2.19, 4.67], "Al5": [5.39, 2.92, 1.57], "Al6": [9.37, 8.95, 5.44], "Al13": [2.56, 3.77, 0.36], "Al15": [8.52, 2.01, 6.16], "Al18": [1.89, 5.63, 2.65], "La23": [10.35, 5.35, 1.19], "La26": [11.39, 1.11, 0.67], "La30": [7.2, 6.96, 6.45], "La31": [9.67, 8.17, 9.14], "La32": [4.41, 3.72, 8.18], "La34": [1.02, 3.42, 5.87], "La35": [4.12, 0.43, 10.4], "La36": [9.71, 4.78, 7.95], "La38": [4.25, 5.08, 4.82], "La39": [2.77, 1.96, 3.04], "La40": [8.18, 2.36, 10.75], "O42": [0.04, 5.84, 8.6], "O45": [8.04, 6.35, 8.74], "O46": [0.73, 8.37, 8.7], "O47": [1.6, 5.16, 0.94], "O48": [2.36, 3.69, 9.99], "O49": [7.5, 2.88, 5.05], "O51": [2.34, 10.42, 6.42], "O52": [1.77, 2.41, 1.1], "O54": [2.12, 4.22, 3.72], "O56": [4.83, 2.5, 5.96], "O60": [9.99, 1.9, 5.21], "O64": [4.2, 3.95, 0.84], "O69": [1.83, 1.44, 5.19], "O70": [3.65, 6.69, 9.07], "O71": [7.09, 2.91, 12.72], "O72": [3.41, 6.47, 2.88], "O73": [2.79, 4.46, 6.65], "O80": [11.15, 9.06, 4.94], "O84": [8.98, 4.65, 10.39], "O86": [10.04, 3.05, 1.1], "O88": [0.32, 2.57, 8.17], "O90": [6.43, 0.55, 4.14], "O91": [6.05, 2.25, 9.07], "O96": [5.51, 7.14, 0.72], "O98": [4.78, 1.31, 1.14], "O99": [0.5, 6.65, 2.97], "O101": [3.14, 1.69, 8.26], "O102": [9.78, 8.01, 6.91], "O103": [6.12, 10.46, -0.2], "O104": [5.11, 3.03, 3.35], "Te105": [7.36, 5.75, 10.59]}}]}